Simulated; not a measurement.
{"formula": "K4Y3BiO8", "space_group": "R-3m", "property": "refractive index and optical absorption", "method": {"name": "r²SCAN by independent particles, moved to HSE06's gap, without excitons, local fields, phonons or spin–orbit coupling", "program": "dft", "known_error": "In our tests on 54 crystals with direct gaps over 1.2 eV, it missed the refractive index measured below the gap by 3% on average, while Abbe numbers were about a quarter too high, and absorption near the edge was often only half the measured."}, "notes": ["If p, d or f levels of Bi form a band edge, spin–orbit coupling mixes them, which can brighten a weak or forbidden transition, though not one that parity forbids.", "The onsets share the error of HSE06's gap. In our tests on 56 compounds of Tl, Pb or Bi, HSE06 without spin–orbit coupling missed the measured gap by 0.5 eV on average, and was usually too wide.", "Coordinates of k are in the reciprocal axes of the conventional cell.", "The remaining notes are on the crystal's structure and ground state.", "With spin–orbit coupling a gap in r²SCAN is usually too narrow, so it needn't be nearer the real one than the gap without."], "caution": "Some of these results are doubtful; see the notes after them.", "values": {"refractive_index_at_long_wavelengths": 1.93, "electronic_permittivity": 3.72, "refractive_index_at_589_nm": 1.98, "refractive_index_at_589_nm_by_polarisation": {"across c": 2.01, "along c": 1.91}, "birefringence_at_long_wavelengths": 0.099, "birefringence_at_589_nm": 0.104, "abbe_number": 27, "onset_of_direct_absorption_at_1_per_μm_eV": 4.44, "onset_above_band_gap_eV": 0.49, "onset_of_direct_absorption_at_10_per_μm_eV": 4.44, "direct_absorption_at_589_nm_per_μm": 0, "efficiency_of_an_ideal_solar_cell_0.5_μm_thick_by_direct_absorption_percent": 0.0}, "structure": {"cell": {"a": 6.98, "c": 18.599}, "sites": [["K", "3a", 0, 0, 0], ["K", "9e", 0.5, 0, 0], ["Y", "9d", 0.5, 0, 0.5], ["Bi", "3b", 0, 0, 0.5], ["O", "6c", 0, 0, 0.2285], ["O", "18h", 0.1607, 0.8393, 0.1029]], "relaxed_in": "r²SCAN", "starting_structure": "a calculated one from the Alexandria database"}, "ground_state": {"method": "r²SCAN", "program": "dft", "energy_above_hull_meV_per_atom": 23, "magnetic_order": "none"}, "notes_on_the_results": {"notes": ["Every transition is moved up by 0.69 eV, which makes the least direct gap 4.44 eV, as in HSE06. The band gap in HSE06 is 3.95 eV, and without phonons nothing is absorbed between the two. The calculated cell is nearly 4 copies of a smaller one, whose bands it folds together, so the least direct gap here may be an indirect gap of that smaller cell.", "The transition across r²SCAN's least direct gap, at the zone-boundary point k = (0.5, 0, 0.5) in this cell's folded zone, is weak: its Kane energy 2|p|²/m is 0.62 eV, as a mean over polarisations (0.09 across c and 1.7 along c). The first transition at that point whose mean Kane energy is 1 eV or more lies 0.49 eV higher. But absorption is strong just above that gap, so the transition across the least direct gap doesn't describe the edge.", "Up to 11 eV, the mean ε₂, smoothed by 0.1 eV, has peaks of 5.0 at 6.3 eV and 5.4 at 7.5 eV.", "Spin–orbit coupling, which is left out, narrows the band gap by 0.41 eV, and may move the onsets by as much.", "The remaining notes are on the crystal's structure and ground state.", "Without spin–orbit coupling, a wide gap in r²SCAN of an oxide of Bi is typically within about 10% of the measured edge of absorption."]}, "run_times": {"this_property": ["HSE06 single point with band energies (16 atoms, 25 k-points, bands at 5 k-points): 42 s on 16 vCPUs (Intel Xeon).", "r²SCAN single point with independent-particle optics (16 atoms, 4×4×4 k-mesh, 135 bands, k·p interpolation between the k-points): 67 s on 4 vCPUs (Intel Xeon).", "r²SCAN single point with independent-particle optics (16 atoms, 4×4×4 k-mesh, 1 k-point for the optics, 45 empty bands): 28 s on 4 vCPUs (Intel Xeon).", "Together these used 18 vCPU-minutes."]}}